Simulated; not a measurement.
{"formula": "Ca8In2Bi", "space_group": "Immm", "property": "orbital make-up of the electronic states", "method": {"name": "r²SCAN, with Löwdin's projections of the states", "program": "our DFT code", "known_error": "In our tests on 61 crystals, our DFT code and VASP agreed within 0.05 eV on a centre and 1 point on a share nine times in ten, but another choice of orbitals often changes a share by 10 to 60% of itself, and typically moves a centre by 0.1 eV, or by 0.3 for an early metal's d and 0.7 for a metal's p."}, "notes": ["Our DFT code projects the states on free atoms' orbitals, made orthogonal by Löwdin's method, and our own script averages over energy, so counts and shares are approximate.", "A shell's centre is the mean energy of the middle 80% of its filled states, over all its element's atoms, and its marks are the means around their 10% and 90% points. Its count includes its share of the bonds, so a formally empty shell has one too.", "Energies are from the Fermi level, and states are counted down to −17 eV. A shell may have gaps between its marks, so its centre is a mean and needn't be a level. Weight in a distant band can pull a mark far out, and the centre too.", "Densities of states are of both spins, and are converged to about 5%, except beside narrow peaks and in dips. Those at the Fermi level are averaged over about 0.1 eV, so beside a steep edge they take in its tail.", "The rest of the states lies in shells that aren't named, such as most elements' outer s, or in no orbital, as between the atoms. Most metals' empty p shells aren't projected on, so their neighbours' counts and shares take in part of that weight.", "The empty d shell of Ca is projected on for the shares, and not for the counts.", "The d shell of Ca is wide enough to take in part of the neighbours' states, so its weight at the Fermi level can be too high.", "These states are calculated without spin–orbit coupling, which would split Bi 6p and In 5p."], "caution": "The crystal's structure or ground state is in some doubt; see the notes after the results.", "values": {"filled_shells": {"In 5s": {"electrons_per_atom": 1.6, "centre_eV": -5.49, "lower_mark_eV": -6.1, "upper_mark_eV": -3.5}, "In 5p": {"electrons_per_atom": 3.9, "centre_eV": -1.45, "lower_mark_eV": -2.6, "upper_mark_eV": -0.8}, "Bi 6s": {"electrons_per_atom": 1.8, "centre_eV": -11.46, "lower_mark_eV": -11.5, "upper_mark_eV": -10.2}, "Bi 6p": {"electrons_per_atom": 4.8, "centre_eV": -3.06, "lower_mark_eV": -3.7, "upper_mark_eV": -1.7}}, "states_at_the_fermi_level_per_eV_per_atom": 0.51, "mean_states_per_eV_per_atom_in_ranges_from_the_fermi_level": {"−1.5 to 0 eV": 0.56, "−0.3 to 0 eV": 0.4, "0 to 0.3 eV": 0.64, "0 to 1.5 eV": 1.09}, "shares_at_the_fermi_level_percent": {"Ca 3d": 66, "In 5p": 6, "Bi 6p": 1, "In 5s": 1, "Bi 6s": 1, "the rest": 25}, "states_at_the_fermi_level_per_eV_per_atom_of_its_element": {"Ca 3d": 0.47, "In 5s": 0.019, "In 5p": 0.17, "Bi 6s": 0.029, "Bi 6p": 0.071}}, "structure": {"cell": {"a": 5.54, "b": 7.733, "c": 16.995}, "sites": [["Ca", "4g", 0, 0.2699, 0], ["Ca", "4i", 0, 0, 0.1855], ["Ca", "8l", 0, 0.23, 0.3548], ["In", "4j", 0.5, 0, 0.3147], ["Bi", "2b", 0, 0.5, 0.5]], "relaxed_in": "r²SCAN", "starting_structure": "a calculated one from the Alexandria database"}, "ground_state": {"method": "r²SCAN", "program": "our DFT code", "energy_above_hull_meV_per_atom": 111, "magnetic_order": "ferromagnetic", "kind_of_order_is_decided_in_this_method": false}, "notes_on_the_results": {"notes": ["Within 1.5 eV of the Fermi level the density of states, per eV and atom and averaged over about 0.1 eV, is highest (1.49) at the upper end of that range. Within 1.5 eV of the Fermi level it is lowest (0.30) at −0.65 eV.", "The remaining notes are on the crystal's structure and ground state.", "The magnetic order is undecided, since a rougher run with opposed spins, which are slight within the atomic spheres, ended near or below parallel spins and wasn't followed up. DFT often gives a metal weak moments that the real one lacks, so this one's may not be real."]}, "run_times": {"this_property": ["Our DFT code, r²SCAN single point with density of states, 4 runs (11 atoms, 7×7×7 k-mesh, 13×13×13 k-mesh for the density of states, spin-polarised): 3.2 to 7.1 min each on 16 vCPUs (Intel Xeon), summing to 19 min.", "Of these, the runs added for the analysis of the shells (methods run: r²SCAN) used 2.2 vCPU-hours.", "Of these, the runs added for the analysis of the Fermi level (methods run: r²SCAN) used 2.7 vCPU-hours.", "A calculation may also rest on runs that weren't added for it."]}}